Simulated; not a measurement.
{"formula": "Sr2ScAu3Sn4", "space_group": "P-4m2", "property": "Bader charges", "method": {"name": "r²SCAN, with Bader's analysis of the density", "program": "our DFT code", "known_error": "In our tests on over 100 crystals, our DFT code's and VASP's mean charges of an element differed by 0.01 e in the median, and by about 0.3 e at most, in perchlorates, where our DFT code's match a calculation with all the electrons."}, "notes": ["Sites are numbered by element in the order of the structure's list, and are given only where an element's atoms differ by 0.05 e or more.", "A Bader charge is not an oxidation state: in a salt it's usually smaller, and in an alloy it also counts how the atoms share the space.", "Our own script averages the atoms' charges, and gives any maximum of the density on a bond between two like atoms of a non-metal or metalloid to those atoms.", "Electrons between the atoms, as in an electride, count as an atom's unless the density has a maximum there.", "The values leave out spin–orbit coupling.", "The remaining notes are on the crystal's structure and ground state.", "r²SCAN puts grey tin, the reference for Sn, about 0.1 eV per atom too far below white tin, the metal (against the real difference in Mehl et al., arXiv:2010.07168). So a metal's formation energy can be about 0.1 eV too high for each Sn atom, as our fit to measured intermetallics also finds, with a wide scatter. That changes its energy above the hull only where elemental Sn is a competing phase."], "structure": {"cell": {"a": 4.554, "c": 12.343}, "sites": [["Sr", "2g", 0, 0.5, 0.2553], ["Sc", "1a", 0, 0, 0], ["Au", "1b", 0.5, 0.5, 0], ["Au", "2g", 0, 0.5, 0.6386], ["Sn", "1c", 0.5, 0.5, 0.5], ["Sn", "1d", 0, 0, 0.5], ["Sn", "2g", 0, 0.5, 0.8581]], "relaxed_in": "r²SCAN", "starting_structure": "a calculated one from the Alexandria database"}, "values": {"mean_charges_e": {"Sr": 1.44, "Sc": 1.51, "Au": -1.14, "Sn": -0.24}, "charges_of_unlike_sites_e": {"Sn1": 0.24, "Sn2": 0.25, "Sn3": -0.72}, "mean_basin_volumes_Å3": {"Sr": 20.3, "Sc": 13.0, "Au": 29.8, "Sn": 28.2}}, "ground_state": {"method": "r²SCAN", "program": "our DFT code", "energy_above_hull_meV_per_atom": 94, "magnetic_order": "none"}, "run_times": {"this_property": ["Our DFT code, r²SCAN single point with Bader charges (10 atoms, 384 k-points): 59 s on 4 vCPUs (Intel Xeon)."]}}